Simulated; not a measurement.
{"material": "amorphous Ge₂₁As₂₀S₅₉", "nominal_atomic_percent": {"As": 20.0, "Ge": 21.0, "S": 59.0}, "how_its_cells_were_made": "A learned potential (a NEP) cooled 6 melts of about 100 atoms (starting temperature 1200 K) at 0.7 K/ps, under 0.3 GPa, and another, PET-MAD, annealed them. VASP, in r²SCAN+rVV10 without spin, then relaxed each glass's atoms and volume at 0 K. The melts were cooled under a load, which was chosen to bring six trial glasses near their measured densities. So fast a quench leaves more disorder than a real glass has, and the composition may really crystallise or unmix.", "cell": "Number 3 of 6. One cell's values scatter about the glass's.", "atoms_in_the_cell": {"As": 20, "Ge": 21, "S": 59}, "structure": {"method": "A learned potential's quench, last relaxed in r²SCAN+rVV10 by our DFT code.", "cubic_cell_side_angstrom": 13.898, "positions_angstrom": {"As": [[7.91, 7.53, 12.82], [3.94, 11.14, 10.87], [1.7, 5.64, 9.95], [0.76, 4.57, 3.46], [1.42, 2.39, 8.6], [1.72, 6.27, 1.88], [10.39, 0.02, 5.59], [8.56, 6.61, 6.62], [11.87, 5.81, 10.5], [2.2, 8.39, 4.68], [8.27, 13.5, 9.32], [2.43, 8.65, 7.23], [5.35, 12.7, 7.18], [2.61, 8.21, 12.56], [0.14, 7.97, 12.88], [7.63, 6.9, 10.34], [12.91, 3.54, 2.03], [9.51, 10.6, 13.2], [8.94, 11.63, 7.79], [0.08, 5.69, 11.88]], "Ge": [[6.94, 0.54, 6.34], [5.16, 1.61, 3.51], [3.38, 3.09, 0.98], [11.66, 0.46, 2.46], [5.31, 9.23, 13.81], [12.97, 9.28, 7.47], [6.86, 2.67, 0.71], [10.94, 9.23, 9.63], [9.13, 4.23, 12.18], [1.98, 0.86, 12.57], [8.91, 7.98, 4.57], [5.03, 4.37, 9.18], [8.1, 9.44, 2.26], [13.43, 0.7, 10.85], [11.38, 13.01, 13.16], [11.44, 5.84, 4.48], [5.23, 6.92, 6.29], [1.22, 11.3, 5.66], [4.22, 7.76, 9.17], [9.38, 2.85, 3.36], [2.59, 0.61, 5.89]], "S": [[8.98, 5.83, 13.71], [3.16, 4.09, 10.63], [7.73, 7.3, 2.78], [2.36, 1.08, 0.87], [11.03, 4.76, 2.54], [9.27, 12.8, 13.79], [8.15, 1.41, 8.0], [3.2, 9.39, 0.54], [3.74, 5.83, 7.61], [3.99, 0.54, 11.61], [10.84, 7.78, 11.35], [0.26, 4.33, 8.69], [12.91, 13.56, 0.8], [13.22, 10.14, 5.45], [0.67, 13.41, 5.5], [6.18, 2.37, 5.33], [9.15, 10.52, 9.82], [11.27, 12.69, 3.88], [3.67, 0.2, 7.8], [13.5, 0.95, 8.64], [3.94, 3.42, 3.1], [8.17, 2.28, 12.77], [5.56, 9.74, 11.59], [1.73, 2.62, 6.29], [10.1, 5.03, 6.08], [2.11, 10.82, 7.64], [6.14, 12.73, 9.31], [13.51, 5.46, 5.15], [10.98, 12.46, 7.29], [6.81, 5.5, 5.68], [7.61, 3.96, 2.3], [0.51, 7.62, 7.79], [1.78, 4.53, 0.38], [11.71, 10.88, 12.61], [12.81, 10.44, 9.38], [13.72, 7.2, 1.1], [4.26, 7.46, 4.36], [4.24, 12.65, 12.59], [0.79, 12.99, 11.83], [8.51, 4.85, 10.13], [11.11, 7.98, 4.12], [11.3, 0.44, 11.36], [5.5, 6.21, 10.64], [5.91, 7.11, 13.83], [10.0, 1.56, 1.53], [6.56, 10.64, 1.14], [2.04, 9.93, 11.23], [5.09, 3.52, 13.53], [0.56, 2.42, 11.84], [6.23, 0.74, 1.74], [12.91, 1.92, 3.61], [8.34, 10.13, 4.4], [11.37, 4.14, 11.99], [3.8, 13.83, 4.12], [10.99, 8.26, 7.62], [10.09, 9.65, 1.28], [2.6, 10.54, 4.1], [5.94, 8.51, 7.64], [8.29, 13.32, 4.96]]}}, "density": {"method": "The volume that VASP's r²SCAN+rVV10 gave after the learned potential's quench.", "known_error": "It was about 4% under the measured density in 32 chalcogenide glasses and films.", "g_per_cm3": 3.04}, "thermal_conductivity": {"method": "Calculated by the harmonic theory of Allen and Feldman, in r²SCAN+rVV10 without spin, by our plane-wave PAW DFT code. That relaxed the cell's atoms again at its volume, to 0.003 eV/Å, and found its force constants by perturbation theory, at 300 eV and Γ. They were interpolated to 4×4×4 wavevectors, with the long-ranged forces of the Born charges. A mode's diffusivity sums its couplings to the others by the heat flux, and we gave that sum's delta function a Gaussian's standard deviation of 0.58 meV, which is four spacings of the lower half of the modes. The modes have Bose–Einstein statistics, and the structure is frozen at every temperature. Anharmonicity, the long free paths of sound waves, any electrons' heat and a film's interfaces are left out.", "known_error": "It usually reads low, and it failed its check on changes. For about 35 chalcogenide glasses and films at room temperature, it gave a median of about 0.75 of the measured value, and 0.6 to 1.15 for eight in ten. Most bulk selenides read about 0.7, as did Ge₂Sb₂Te₅, the best-measured film, while one laboratory's films and two Te-rich glasses mostly read high. It followed the changes among bulk Ge–Ga–Se glasses, but among like tellurides it did worse than assuming none. Other temperatures are unchecked, and many such glasses soften or crystallise below 600 K.", "at_300_k_w_per_m_k": 0.199, "along_x_y_and_z_at_300_k_w_per_m_k": [0.239, 0.185, 0.172], "by_temperature_w_per_m_k": {"100 K": 0.161, "150 K": 0.18, "200 K": 0.19, "250 K": 0.195, "300 K": 0.199, "400 K": 0.202, "500 K": 0.204, "600 K": 0.205}}, "dielectric_response": {"method": "Perturbation theory in r²SCAN+rVV10 by our DFT code, on one shifted k-point, with the ions' part from the harmonic modes at Γ. One soft mode can dominate that part in a cell.", "known_error": "These weren't checked against measurements, and defect levels in a quenched cell's gap can inflate them. In 99 chalcogenide cells the electronic constant was a median 6% above that of a method in VASP, and the static one 9%.", "electronic_dielectric_constant": 5.55, "static_dielectric_constant": 7.7, "mean_born_charges_e": {"As": 1.28, "Ge": 2.52, "S": -1.33}}, "run_times": ["r²SCAN+rVV10 relaxation, perturbation theory with a field and Allen–Feldman sums in our DFT code (100 atoms): 591 s on 16 vCPUs (AMD EPYC)."]}